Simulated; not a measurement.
{"formula": "YCoSn", "space_group": "Pnma", "property": "magnetic moments under pressure", "method": {"name": "r²SCAN, from cells of slightly less and more volume with the shape and atoms relaxed, at 0 K", "program": "dft", "known_error": "In our tests of r²SCAN on three strongly magnetic metals, the net moment's fall with pressure was within 12% of the measured one in two of them, but three times too small in YFe₂, and in 29 crystals whose d ln m/d ln V was 1 or more, another meta-GGA found no magnetic order in half, and typically differed by a factor of two in the rest."}, "notes": ["The values leave out spin–orbit coupling.", "The remaining notes are on the crystal's structure and ground state.", "r²SCAN puts the magnetic metals Cr, Fe and Co too low in energy beside many of their compounds, so one that has been made can seem unstable, most of all where that element is among its competing phases.", "A non-collinear magnetic order, of which none was calculated, may be lower.", "r²SCAN can give a metal moments that are too large, or that the real one lacks, and can choose the wrong order."], "values": {"log_moment_slope_with_log_volume": 1.03, "hydrostatic_bulk_modulus_GPa": 76.7}, "structure": {"cell": {"a": 7.365, "b": 4.586, "c": 7.486}, "sites": [["Y", "4c", 0.0227, 0.25, 0.2116], ["Co", "4c", 0.3421, 0.25, 0.9329], ["Sn", "4c", 0.2082, 0.25, 0.602]], "relaxed_in": "r²SCAN", "starting_structure": "a calculated one from the Materials Project"}, "ground_state": {"method": "r²SCAN", "program": "dft", "energy_above_hull_meV_per_atom": 66, "magnetic_order": "antiferromagnetic"}, "notes_on_the_results": {"notes": ["With 2% less and more volume (steps of 0.02 in ln V), and the shape and atoms relaxed, in the same magnetic order, the pressure changes by +1.59 and −1.48 GPa, which is a bulk modulus of 76.7 GPa. Each 1% of volume changes a by 0.36%, b by 0.24% and c by 0.40%.", "The integral of the spin density's size, which is 0.67 μB per atom, changes by −2.20% when squeezed and by +1.93% when stretched, so d ln m/d ln V is 1.03."]}, "run_times": {"this_property": ["r²SCAN relaxation in a fixed cell, 8 runs (12 atoms, 350 k-points, spin-polarised): from 46 s (2 steps) to 81 s (4 steps) on 16 vCPUs (AMD EPYC), summing to 8.2 min."]}}